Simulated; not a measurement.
{"formula": "Cd3Te2Se", "space_group": "Cc", "property": "point defect", "of": {"defect": "interstitial Se"}, "method": {"name": "HSE06 supercell at one k-point, with the atoms held where r²SCAN+rVV10 left them after a search in PBEsol, and corrected for its size", "program": "VASP 6.6.1, with our DFT code for the band gap and the permittivities, and pydefect 0.10.1 for the correction"}, "notes": ["Charges from +2 to −2 were calculated, in a supercell of 48 atoms whose images lie 11.9 Å apart. There, at one mean-value k-point, away from Γ, VASP relaxed 16 defect structures with PBEsol, and then, with r²SCAN+rVV10, the best at each charge that the defect held. A relaxation stops, often at its first step in the second functional, once it is predicted to gain under 4 meV more in the first or 8 meV in the second, and that gain is counted. One that runs out of steps may have up to 50 meV left. The size correction (after Kumagai and Oba) uses a static permittivity of 10.4.", "Each charge's spin was chosen at a k-point that splits degenerate levels, and in PBEsol unless another came close there, so a higher one may be the true one. Only its likeliest places were calculated, so a lower one may have been missed. Only the nearest neighbours are listed, so longer bonds may be left out.", "The remaining notes are on the crystal's structure and ground state.", "Without spin–orbit coupling, a narrow gap in r²SCAN+rVV10 of a compound of Sb, Te, Hg or Tl can be too wide as well as too narrow.", "With spin–orbit coupling a gap in r²SCAN+rVV10 is usually too narrow, so it needn't be nearer the real one than the gap without."], "caution": "Some of these results are doubtful; see the notes after them.", "structure": {"cell": {"a": 7.808, "b": 13.531, "c": 7.801, "beta": 109.37}, "sites": [["Cd", "4a", 0, 0.0756, 0], ["Cd", "4a", 0.0038, 0.2404, 0.5182], ["Cd", "4a", 0.0236, 0.4164, 0.0196], ["Te", "4a", 0.3831, 0.0846, 0.1373], ["Te", "4a", 0.3844, 0.2533, 0.6368], ["Se", "4a", 0.3839, 0.42, 0.138]], "relaxed_in": "r²SCAN+rVV10", "starting_structure": "a calculated one from the Alexandria database"}, "values": {"host_band_gap_eV": 1.47, "stable_charges": [2, 1, 0], "transition_levels": [{"charges": "+2/+1", "above_valence_band_eV": 0.07, "below_conduction_band_eV": 1.4}, {"charges": "+1/0", "above_valence_band_eV": 0.31, "below_conduction_band_eV": 1.16}]}, "ground_state": {"method": "r²SCAN+rVV10", "program": "our DFT code", "energy_above_hull_meV_per_atom": 7, "magnetic_order": "none"}, "notes_on_the_results": {"notes": ["VASP then ran HSE06 on three of the defect's structures and on the perfect cell, with the atoms held. Those are the states that were stable in r²SCAN or might become so, and the hybrid hasn't tested any other charge. The valence-band top is the perfect cell's highest level, moved by r²SCAN's step from its k-point to the true top, and the gap of 1.5 eV is HSE06's by our DFT code. These values leave out spin–orbit coupling, which narrows the ground state's gap by 0.21 eV.", "As the Fermi level rises through the gap, the defect's charge goes from +2 to +1, then 0. (+2/+1) lies 0.07 eV above the valence-band top and 1.40 eV below the conduction-band bottom. (+1/0) lies 0.31 eV above the valence-band top and 1.16 eV below the conduction-band bottom. No negative state was found to be stable in the gap.", "Counting from the valence-band top, the study from r²SCAN+rVV10's energies, in the same gap, has (+2/+1) at 0.03 eV; (+1/0) at 0.29 eV.", "At a charge of 0, it has 1 Te at 2.58 Å and 2 Cd at 2.59 to 2.74 Å, and one Te atom has moved 1.3 Å away from it. At a charge of +1, with one unpaired electron and 85% of the atoms' spin on one Se and two Te, it has 1 Cd at 2.58 Å and 2 Te at 2.68 to 2.75 Å, and one Cd atom has moved 0.8 Å away from it. At a charge of +2, it has 3 Te at 2.70 to 2.79 Å and 3 Cd at 2.95 to 3.11 Å.", "That near the valence-band top, and at so high a charge, (+2/+1) may not lie in the gap at all, given the error of the correction for the cell's size."], "on_the_method": {"known_error": "This sort of defect wasn't checked systematically, but donors' levels deeper than 0.1 eV were 0.3 eV from measured ones on average, and anion vacancies' 0.5 eV."}}, "run_times": {"this_property": ["Our DFT code, r²SCAN single point, 2 runs (12 atoms): 49 s (3×3×3 k-mesh) and 52 s (108 k-points) on 4 vCPUs.", "Our DFT code, r²SCAN single point with band energies, 2 runs (12 atoms, 3×3×3 k-mesh): 15 s (bands at 5 k-points) and 65 s (bands at 80 k-points) on 4 vCPUs.", "Our DFT code, HSE06 single point (12 atoms, 36 k-points): 3.1 min on 16 vCPUs (AMD EPYC).", "Our DFT code, r²SCAN single point with band energies (12 atoms, 60 k-points, bands at 4 k-points): 60 s on 4 vCPUs (Intel Xeon Platinum 8259CL).", "Our DFT code, r²SCAN DFPT Γ-point phonons, permittivity and Born charges with their ground state (12 atoms, 4×4×4 k-mesh, 6×6×6 k-mesh for the density and further k-points of its own for the field's response): 17 s on one H100 GPU.", "pydefect, finite-size charge corrections, 17 runs: 2 s each on 4 vCPUs, summing to 34 s.", "Its runs, timed or not, include those on the perfect crystal, and the semilocal search for the defect's structures."]}}